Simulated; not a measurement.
{"formula": "Mg5Ga2Bi", "space_group": "I4/mcm", "property": "optical response and colour of a metal", "method": {"name": "r²SCAN", "program": "dft", "known_error": "In our tests on 21 metals, its reflectance near 633 nm missed the measured one by 4 percentage points in the median, but by 19 to 28 in copper, TiN and AuAl₂, and in an earlier test by 38 in VN."}, "notes": ["The spectrum is that of independent particles, without local fields or spin–orbit coupling. The free electrons' damping isn't calculated, but taken as 0.1 eV. The transitions between bands are smeared by 0.1 eV, and their lifetimes, which would smooth peaks and dips, are left out.", "A reflectance is a flat surface's at normal incidence, and the colour is that of its mirror reflection in daylight. They and ε are means over polarisations. The film is free-standing and has that mean ε, and the sunlight is AM1.5G. The sphere is far smaller than the wavelength, and a value for a range is a mean over photon energy. The dip is the lowest clear local minimum from 390 to 750 nm, and its place is only rough.", "The lowest plasmon is taken as the first energy at which ε₁ rises through zero with an ε₂ under 2, or under 5 if that zero is sharp. The strongest peak of energy loss can lie far higher. Over 8 eV ε₁ often grazes zero, so the plasmon can be many eV wide, and another zero could have counted. Its energy hasn't been tested against measurement."], "values": {"unscreened_plasma_energy_of_free_electrons_eV": 4.16, "least_unscreened_plasma_energy_over_polarisations_eV": 3.52, "polarisation_of_plasmon_and_onset": "across c", "lowest_plasmon_eV": 12.84, "interband_onset_eV": null, "reflectance_percent": {"450 nm": 64, "550 nm": 64, "633 nm": 61, "650 nm": 61}, "permittivity_at_633_nm": {"ε1": -3.1, "ε2": 29}, "dip_in_reflectance": {"wavelength_nm": 670, "reflectance_percent": 60}, "interband_ε2": {"0.5 eV": 69, "0.75 eV": 47, "1 eV": 31, "1.25 eV": 32, "1.5 eV": 32, "2 eV": 29, "3 eV": 17, "5 eV": 3.6}, "plasmonic_quality_−ε1/ε2_at_633_nm": 0.11, "colour_CIELAB": {"L*": 84, "a*": -1, "b*": 0, "C*": 1}, "sunlight_absorbed_by_an_opaque_piece_percent": 35, "daylight_through_a_10_nm_film_percent": 16, "width_of_hyperbolic_range_eV": 0.0, "absorption_of_a_small_sphere_in_water_um2_per_um3": {"400 to 700 nm": 11, "700 to 1350 nm": 4.5}, "mean_interband_ε2_from_800_to_2500_nm": 39}, "structure": {"cell": {"a": 7.083, "c": 14.273}, "sites": [["Mg", "4c", 0, 0, 0], ["Mg", "16l", 0.169, 0.669, 0.1326], ["Ga", "8h", 0.3701, 0.8701, 0], ["Bi", "4a", 0, 0, 0.25]], "relaxed_in": "r²SCAN", "starting_structure": "a calculated one from the Alexandria database"}, "ground_state": {"method": "r²SCAN", "program": "dft", "energy_above_hull_meV_per_atom": 75, "magnetic_order": "none"}, "notes_on_the_results": {"notes": ["The free electrons' plasma energy is 4.16 eV (4.5 across c and 3.5 along c). The plasmon is given for light polarised across c, where the crystal conducts best. With the transitions between bands, the lowest plasmon lies at 12.84 eV, where that polarisation's ε₁ rises through zero and ε₂, with the free electrons' part, is 0.17.", "For light polarised across c, the ε₂ of the transitions between bands is already over 1 at 0.3 eV, the lowest energy that is looked at, so no onset is given. A clear window, in which it stays under 1 just above the plasmon, is looked for only where the plasmon lies under 5 eV.", "The absorption of a small sphere of it in water has no strong, clear peak between 0.5 and 5 eV, but rises to 92 μm² per μm³ by 5 eV. The sphere's plasmon needs ε₁ near −3.5 and a small ε₂.", "From 0.97 eV to 1.53 eV, ε₁ is negative for one polarisation and positive for another. But to count as hyperbolic it has to be larger in size than ε₂ in both, and no such range is 0.05 eV wide. Within that stretch it comes nearest at 1.12 eV, where ε is −12 + 32i across c and 6.8 + 34i along c."]}, "run_times": {"this_property": ["r²SCAN single point with independent-particle optics (16 atoms, 200 k-points, 100-point k-mesh for the optics, 194 bands, k·p interpolation between the k-points): 1.9 min on 4 vCPUs (AMD EPYC)."]}}